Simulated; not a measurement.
{"title": "HF replacing Br on (*Si)₂(*SiBr)SiBr, on Si(100)-(2×1), with one Br on each dimer atom", "sort": "exchange of an end group", "process": "chemical etching, by neutral molecules or atoms in a vacuum, with no ions, light or solvent", "equation": "(*Si)₂(*SiBr)SiBr + HF(g) → (*Si)₂(*SiBr)SiF + HBr(g)", "notation": "A star marks an atom that is bound to the rest of the solid, a dot a dangling bond, and (g) one molecule or atom in the gas.", "surface": "Si(100)-(2×1), with one Br on each dimer atom.", "molecules": ["HF, hydrogen fluoride"], "series": [{"series": "A molecule breaks one of a surface atom's bonds (the proton's relay: none; the surface: Si(100)-(2×1), with one Br on each dimer atom; the site: 1; the bond: to Br; the atom's end groups: Br; the atom's bonds to the solid: 3)", "what_changes": "the etchant", "here": "HF"}, {"series": "A molecule breaks one of a surface atom's bonds (the etchant: HF; the proton's relay: none; the atom's end groups: Br; the atom's bonds to the solid: 3; the kind of bond: an end group's)", "what_changes": "the surface and its site", "here": "Si(100)-(2×1), with one Br on each dimer atom; site 1; (*Si)₂(*SiBr)SiBr; bond to Br"}], "method": {"slab": "The slab was cut from the bulk crystal, with 7 atomic layers and an H-capped back. The lowest 2 layers and their H are held. For this record DFT relaxed all but the 32 held atoms of the slab's 80 (Si₅₆H₁₆Br₈), in a periodic cell of 10.87 by 10.87 Å at 90° (1.18 nm²) that is 27.5 Å high. The cell's sides and the held atoms' places were set beforehand, with our DFT code, another plane-wave PAW code.", "dft": "Plane-wave PAW DFT in VASP 6.6.1, with a cutoff of 500 eV, a 2×2 mesh of k-points shifted from Γ by 0.5 and 0.5 of a step, Gaussian smearing of 0.01 eV and a dipole correction. Each gas is one molecule in a box, at the same cutoff. The PAW datasets are VASP's Br_GW, F_GW_new, H_GW and Si, whose projectors are applied in real space on slabs. Structures were converged on r²SCAN+rVV10's own forces, to 0.03 eV/Å unless a doubt says otherwise, by our optimiser, in which a learned potential only chooses the next point. Each energy is then a single point from a fresh start, with its total moment held at a whole number. Where a closed shell on a slab had orbitals that polarise easily, or a narrow gap, a start with opposed moments was tried too, and a triplet if that won, if the gap was narrow or, in r²SCAN+rVV10, if one atom had filled and empty levels close together. A molecule with a small gap was tried at other total moments. Other methods began from r²SCAN+rVV10's moments, and on a slab kept an open shell's total. The lowest state is given, and that search can miss a lower one. The values in HSE06-D3(BJ), rev-vdW-DF2 and RPBE are such single points on r²SCAN+rVV10's structures, and not those methods' own minima or saddles. RPBE has no dispersion term, so can put a state that dispersion binds, as it does a large adsorbed molecule, far too high. Short launches in RPBE start each run, seed its spins, and print the charges of r²SCAN+rVV10's orbitals, which they then hold still. Their energies and forces, of which VASP can warn, aren't used. HSE06's exact exchange is on VASP's coarser grid (PRECFOCK = Fast), which by an estimate puts about 1% of such cases off by 0.02 to 0.05 eV, or over 10% of a small value.", "search": "Paths were searched with the potential PET-MAD (PET-MAD-S 1.6, learned from r²SCAN without spin), with D3(BJ) added. From 1 choice of reacting atoms it relaxed 99 poses with the bonds half made, tried to climb from 5 of them to saddles, and drove the bonds from 10 other starts, and found 15 paths, repeats included. 4 of the lowest paths were then tried in DFT. The record gives one that runs downhill from the gas if there is one, and otherwise the lowest, preferring those without side reactions. Each saddle has a negative curvature in DFT, and was followed down on both sides. A lower path, or another reaction altogether, may exist. Any barrier between the gas and the path's start wasn't searched for in DFT. Beside those counts, a second search from 25 new starts, with another learned potential, offered DFT two further paths. The path that is given came from it. The lowest product was also sought by a second search, from new starts.", "clusters": "A value “on a cluster” is the slab's in HSE06-D3(BJ), plus the named method's less HSE06-D3(BJ)'s on H10BrFSi4, which is cut from each structure around the reacting atoms, with H on its 9 cut bonds. A gas is its own cluster. Those runs are PySCF's, all-electron and scalar-relativistic (X2C), with density fitting and no counterpoise correction. The functionals are in x2c-TZVPPall with added diffuse functions, and the VV10 and rVV10 terms are evaluated on densities that were converged without them. CCSD(T) is on restricted Hartree–Fock orbitals in x2c-TZVPPall, with a frozen core, and without the empty natural orbitals that MP2 and HSE06 hardly fill. MP2 adds those orbitals and the step to x2c-QZVPPall with diffuse functions, without extrapolating. Whatever the cluster leaves out, such as most of a molecule's binding by dispersion, stays the hybrid's. As a test of the cut, the change from r²SCAN+rVV10 to HSE06-D3(BJ) in the barrier differs by 0.02 eV between cluster and slab, or 2% of that value. In six steps of deposition, ωB97M-V's values on a cluster lay a mean 0.07 eV (6%) from its values on the whole slab in our DFT code, mostly binding more, and 0.19 eV (25%) for one adsorption.", "zero_point_terms": "They are harmonic, from the vibrations of 7 atoms at and around the reacting bonds, with all the others held. DFT's are from central differences of 0.03 Å, which soften the turning of an X–H, so that a free H₂'s or HF's reads up to about 200i cm⁻¹. "}, "known_errors": ["Where 17 saddles from the same search were set against experiments, mostly for small molecules on silicon and metals, r²SCAN+rVV10's energy from the gas was off by 0.38 eV on average (70% of their mean size), and too low in 16. Against seven measured activation energies of eliminations from silanes, halodisilanes and germanes in the gas, r²SCAN+rVV10 with zero-point terms was off by 0.18 eV on average (8%), and missed our mark on the changes between like reactions (0.28 eV off, or about 100% of their mean size). On those molecules ωB97M-V (7%) and CCSD(T) (5%) met our marks. The highest step of one atom's removal didn't predict the measured activation energies of eight whole etches of Si and SiO₂, and missed our mark. Three of those, all by halogens or their atoms, had a stage for which no path to a stable product was found, and the other five were off by 0.8 eV on average (about 80%). These checks, and any counts of repeated searches, are from calculations in our DFT code, another code. The quickest 26 of 28 steps that were searched afresh in both codes had the same sort of outcome, though in one a search found only a part of the path. Their r²SCAN+rVV10 barriers and other energies differed by a mean 0.018 eV (under 2%), and by at most 0.05 eV but for two reaction energies (0.13 and 0.28 eV), whose searches probably found different products. The other 2 weren't compared.", "In a random 44 steps with a whole barrier, a harder search from another seed moved that by a mean 0.04 eV (3%), and lowered no highest saddle by over 0.05 eV, but in two it found only a barrier 0.3 or 0.5 eV (5 or 48%) higher. Of eight with a partial or stray path, it lowered one by 1.05 eV (75% of those barriers' mean). Of 11 with no barrier, it gave a saddle in one. ", "Energies are electronic ones, extrapolated to no smearing, with no zero-point, thermal or entropy terms and no spin–orbit coupling. They hold for this slab and coverage, and the slab's size wasn't varied for this case."], "reacting_bonds": {"mechanism_searched": "The reacting Si atom gains F, and the Br atom from which it parts gains H.", "site_and_mechanism": "directly", "bonds_to_form": ["Si49–F81", "Br73–H82"], "bonds_to_break": ["F81–H82", "Si49–Br73"]}, "outcome": "One saddle was found on the path.", "values": [{"quantity": "barrier", "definition": "The energy of the saddle less that of the adsorbed complex. The path itself starts 0.19 eV above the latter, and no barrier between those two was calculated.", "eV": {"r²SCAN+rVV10": 1.15, "CCSD(T) on a cluster": 1.39, "HSE06-D3(BJ)": 1.26, "rev-vdW-DF2": 1.01, "RPBE": 0.96, "ωB97M-V on a cluster": 1.29}, "agreement": "The slab's 3 methods with dispersion span 0.25 eV, or 22% of r²SCAN+rVV10's value.", "zero_point_term_to_add_eV": {"r²SCAN+rVV10": -0.11}}, {"quantity": "saddle's energy from the gas", "definition": "The energy of the saddle less that of the reactants apart. It's negative where the saddle lies below the gas's level.", "eV": {"r²SCAN+rVV10": 0.9, "CCSD(T) on a cluster": 1.3, "HSE06-D3(BJ)": 1.14, "rev-vdW-DF2": 0.83, "RPBE": 1.29, "ωB97M-V on a cluster": 1.15}, "agreement": "The slab's 3 methods with dispersion agree on the sign, and span 0.31 eV, or 34% of r²SCAN+rVV10's value. RPBE, without dispersion, has the same sign as r²SCAN+rVV10.", "zero_point_term_to_add_eV": {"r²SCAN+rVV10": -0.07}}, {"quantity": "reverse barrier", "definition": "The energy of the saddle less that of the path's end.", "eV": {"r²SCAN+rVV10": 1.28, "CCSD(T) on a cluster": 1.57, "HSE06-D3(BJ)": 1.31, "rev-vdW-DF2": 1.13, "RPBE": 1.7, "ωB97M-V on a cluster": 1.43}, "agreement": "The slab's 3 methods with dispersion span 0.18 eV, or 14% of r²SCAN+rVV10's value.", "zero_point_term_to_add_eV": {"r²SCAN+rVV10": -0.05}}, {"quantity": "largest rise", "definition": "Each method's own largest rise from one state to a later one, between the reactants and the products, among the states that it calculated. In r²SCAN+rVV10 it's from the adsorbed complex to the saddle.", "eV": {"r²SCAN+rVV10": 1.15, "CCSD(T) on a cluster": 1.39, "HSE06-D3(BJ)": 1.26, "rev-vdW-DF2": 1.01, "RPBE": 1.29, "ωB97M-V on a cluster": 1.29}, "agreement": "The slab's 3 methods with dispersion span 0.25 eV, or 22% of r²SCAN+rVV10's value.", "zero_point_term_to_add_eV": {"r²SCAN+rVV10": -0.11}}, {"quantity": "adsorption energy", "definition": "The energy of the adsorbed complex less that of the reactants apart. It's negative where the gas binds, before it reacts. Only places near the reacting sites were searched.", "eV": {"r²SCAN+rVV10": -0.25, "CCSD(T) on a cluster": -0.09, "HSE06-D3(BJ)": -0.13, "rev-vdW-DF2": -0.18, "RPBE": 0.34, "ωB97M-V on a cluster": -0.14}, "agreement": "The slab's 3 methods with dispersion agree on the sign, and span 0.12 eV, or 48% of r²SCAN+rVV10's value. RPBE, without dispersion, has the opposite sign to r²SCAN+rVV10.", "zero_point_term_to_add_eV": {"r²SCAN+rVV10": 0.05}}, {"quantity": "reaction energy", "definition": "The energy of the products apart less that of the reactants apart. It's negative where the step releases energy. The surface after was relaxed from this path's end, and may not be in its lowest form.", "eV": {"r²SCAN+rVV10": -0.17, "CCSD(T) on a cluster": -0.05, "HSE06-D3(BJ)": 0.07, "rev-vdW-DF2": -0.08, "RPBE": -0.39, "ωB97M-V on a cluster": -0.06}, "agreement": "The slab's 3 methods with dispersion disagree on the sign, and span 0.24 eV, or 141% of r²SCAN+rVV10's value. RPBE, without dispersion, has the same sign as r²SCAN+rVV10.", "zero_point_term_to_add_eV": {"r²SCAN+rVV10": -0.04}}, {"quantity": "reaction energy before anything leaves", "definition": "The energy of the path's end less that of the reactants apart.", "eV": {"r²SCAN+rVV10": -0.37, "CCSD(T) on a cluster": -0.27, "HSE06-D3(BJ)": -0.17, "rev-vdW-DF2": -0.3, "RPBE": -0.4, "ωB97M-V on a cluster": -0.28}, "agreement": "The slab's 3 methods with dispersion agree on the sign, and span 0.20 eV, or 54% of r²SCAN+rVV10's value. RPBE, without dispersion, has the same sign as r²SCAN+rVV10.", "zero_point_term_to_add_eV": {"r²SCAN+rVV10": -0.02}}, {"quantity": "desorption energy of what leaves", "definition": "The energy of the products apart less that of the path's end. It includes the surface's relaxation afterwards, and no barrier to it was searched for.", "eV": {"r²SCAN+rVV10": 0.21, "CCSD(T) on a cluster": 0.23, "HSE06-D3(BJ)": 0.25, "rev-vdW-DF2": 0.21, "RPBE": 0.02, "ωB97M-V on a cluster": 0.23}, "agreement": "The slab's 3 methods with dispersion agree on the sign, and span 0.04 eV, or 19% of r²SCAN+rVV10's value.", "zero_point_term_to_add_eV": {"r²SCAN+rVV10": -0.03}}], "rate_constants": {"about": "log₁₀ of rates in s⁻¹ over one saddle at one site, by harmonic transition-state theory. Each takes its method's energies, and r²SCAN+rVV10's quantum vibrations of the atoms that the zero-point terms cover, with those under 50 cm⁻¹ raised to that. The spread is that of the methods with dispersion. It isn't the whole error, since tunnelling, other paths, anharmonic motion and the other atoms' entropy are left out. None is given where a barrier is too low for the theory, or from a molecule that the method binds by under 3kT. They haven't been checked against measurements, and aren't rates of growth or etching.", "tables": [{"of": "From the gas over the saddle. It's for a free site and an ideal gas at 1 Torr, and holds while adsorbed molecules mostly desorb again. None is given where they would mostly fill the site.", "rates": [{"celsius": 25, "log10_per_second": {"r²SCAN+rVV10": -11.0, "CCSD(T) on a cluster": -17.7, "HSE06-D3(BJ)": -14.9, "rev-vdW-DF2": -9.8, "RPBE": -17.6, "ωB97M-V on a cluster": -15.1}, "spread_in_decades": 7.9}, {"celsius": 250, "log10_per_second": {"r²SCAN+rVV10": -5.0, "CCSD(T) on a cluster": -8.8, "HSE06-D3(BJ)": -7.3, "rev-vdW-DF2": -4.4, "RPBE": -8.8, "ωB97M-V on a cluster": -7.4}, "spread_in_decades": 4.4}, {"celsius": 600, "log10_per_second": {"r²SCAN+rVV10": -1.7, "CCSD(T) on a cluster": -4.0, "HSE06-D3(BJ)": -3.1, "rev-vdW-DF2": -1.3, "RPBE": -4.0, "ωB97M-V on a cluster": -3.2}, "spread_in_decades": 2.7}]}, {"of": "From the adsorbed complex over the saddle. The molecule can desorb instead, so this doesn't rank gases by how readily they react.", "rates": [{"celsius": 25, "log10_per_second": {"r²SCAN+rVV10": -4.9, "CCSD(T) on a cluster": null, "HSE06-D3(BJ)": -6.8, "rev-vdW-DF2": -2.5, "RPBE": null, "ωB97M-V on a cluster": -7.2}}, {"celsius": 250, "log10_per_second": {"r²SCAN+rVV10": 2.6, "CCSD(T) on a cluster": null, "HSE06-D3(BJ)": null, "rev-vdW-DF2": null, "RPBE": null, "ωB97M-V on a cluster": null}}]}, {"of": "Backwards from the path's end over the saddle. The molecule can desorb instead, so this doesn't rank gases by how readily they react.", "rates": [{"celsius": 25, "log10_per_second": {"r²SCAN+rVV10": -8.8, "CCSD(T) on a cluster": -13.8, "HSE06-D3(BJ)": -9.4, "rev-vdW-DF2": -6.4, "RPBE": null, "ωB97M-V on a cluster": -11.4}, "spread_in_decades": 7.4}, {"celsius": 250, "log10_per_second": {"r²SCAN+rVV10": 0.0, "CCSD(T) on a cluster": -2.9, "HSE06-D3(BJ)": -0.4, "rev-vdW-DF2": 1.4, "RPBE": null, "ωB97M-V on a cluster": -1.5}, "spread_in_decades": 4.3}]}]}, "notes": ["A separate search over sites and conformers found no product of this equation alone that lies more than 0.05 eV below this path's."], "states": {"about": "All of these are r²SCAN+rVV10's, unless a key names another method. An atom's number is its place in the cell, and a bonded neighbour is any atom within about 1.3 times the sum of the covalent radii, which at a saddle can be a mere contact. Energies count from the surface before the step, with any arriving gas far away. An imaginary wavenumber is from DFT's curvature along a direction that the optimiser's model gave, so its size is roughly a lower limit. Stiff vibrations are the harmonic ones above 1300 cm⁻¹, of the atoms around the reacting bonds alone. A slab's gap and edges are those of the whole thin slab at its k-points, surface states and underside included, so they aren't the material's own. Those points omit Γ, so they can overstate even the slab's gap, and serve only to compare states. Where a molecule has no bound empty level, its LUMO is a state of its box. The dipole is the whole cell's, and is positive where its positive end is on top. Bader's charges are left out where their basins were doubtful, and on a slab with covalent bonds between like atoms, where their signs can mislead. Hirshfeld's are on another scale, and are usually several times smaller. ", "in_order": [{"state": "the surface before the step", "is": "a minimum", "lengths_Å": {"Si49–Br73": 2.22}, "bonded_neighbours_Å": {"Si49": "Br73 2.22, Si41 2.35, Si48 2.35, Si52 2.42", "Br73": "Si49 2.22"}, "hirshfeld_charges_e": {"Si49": 0.08, "Br73": -0.07}, "gap_eV": {"r²SCAN+rVV10": 1.48, "HSE06-D3(BJ)": 1.93}, "band_edges_from_the_vacuum_eV": {"r²SCAN+rVV10": {"highest_filled": -5.95, "lowest_empty": -4.47}, "HSE06-D3(BJ)": {"highest_filled": -6.26, "lowest_empty": -4.33}}, "dipole_e_Å": -0.5}, {"state": "the arriving gas", "is": "a molecule of HF", "lengths_Å": {"F81–H82": 0.92}, "stiff_vibrations_per_cm": [4055], "bonded_neighbours_Å": {"F81": "H82 0.92", "H82": "F81 0.92"}, "hirshfeld_charges_e": {"F81": -0.22, "H82": 0.22}, "homo_lumo_gap_eV": {"r²SCAN+rVV10": 9.72, "HSE06-D3(BJ)": 10.73}}, {"state": "the adsorbed complex", "is": "a minimum off the path, the lowest that was found with the gas whole, which may lie at another site", "energy_eV": -0.25, "lengths_Å": {"F81–H82": 0.94, "H82–Br73": 2.24, "F81–Si46": 2.81}, "stiff_vibrations_per_cm": [3536], "bonded_neighbours_Å": {"Si46": "Si35 2.36, Si51 2.36, Si54 2.36, Si34 2.38", "Br73": "Si49 2.26", "F81": "H82 0.94", "H82": "F81 0.94"}, "hirshfeld_charges_e": {"Si46": 0.0, "Br73": -0.03, "F81": -0.16, "H82": 0.12}, "gap_eV": {"r²SCAN+rVV10": 1.5, "HSE06-D3(BJ)": 1.94}, "dipole_e_Å": -0.43}, {"state": "the path's start", "is": "a minimum", "energy_eV": -0.06, "lengths_Å": {"Si49–F81": 2.8, "Br73–H82": 2.19, "F81–H82": 0.95, "Si49–Br73": 2.28}}, {"state": "the saddle", "is": "a saddle", "energy_eV": 0.9, "lengths_Å": {"Si49–F81": 1.88, "Br73–H82": 1.62, "F81–H82": 1.23, "Si49–Br73": 2.65}, "angles_deg": {"H82–F81–Si49": 92, "Br73–Si49–F81": 70, "F81–H82–Br73": 139, "Si49–Br73–H82": 59}, "imaginary_wavenumber_per_cm": 583, "stiff_vibrations_per_cm": [1356], "bonded_neighbours_Å": {"Si49": "F81 1.88, Si48 2.35, Si41 2.35, Si52 2.50, Br73 2.65", "Br73": "H82 1.62, Si49 2.65", "F81": "H82 1.23, Si49 1.88", "H82": "F81 1.23, Br73 1.62"}, "hirshfeld_charges_e": {"Si49": 0.14, "Br73": -0.03, "F81": -0.13, "H82": 0.08}, "gap_eV": {"r²SCAN+rVV10": 1.46, "HSE06-D3(BJ)": 1.92}, "dipole_e_Å": -0.44}, {"state": "the path's end", "is": "a minimum", "energy_eV": -0.37, "lengths_Å": {"Si49–F81": 1.61, "Br73–H82": 1.42, "F81–H82": 2.05, "Si49–Br73": 4.96}, "stiff_vibrations_per_cm": [2610], "bonded_neighbours_Å": {"Si49": "F81 1.61, Si41 2.35, Si48 2.35, Si52 2.41", "Br73": "H82 1.42", "F81": "Si49 1.61", "H82": "Br73 1.42"}, "hirshfeld_charges_e": {"Si49": 0.17, "Br73": -0.11, "F81": -0.17, "H82": 0.05}, "gap_eV": {"r²SCAN+rVV10": 1.48, "HSE06-D3(BJ)": 1.93}, "dipole_e_Å": -0.73}, {"state": "the surface after the step", "is": "a minimum", "lengths_Å": {"Si49–F81": 1.6}, "bonded_neighbours_Å": {"Si49": "F81 1.60, Si41 2.35, Si48 2.35, Si52 2.41", "F81": "Si49 1.60"}, "hirshfeld_charges_e": {"Si49": 0.18, "F81": -0.19}, "gap_eV": {"r²SCAN+rVV10": 1.49, "HSE06-D3(BJ)": 1.93}, "band_edges_from_the_vacuum_eV": {"r²SCAN+rVV10": {"highest_filled": -6.03, "lowest_empty": -4.55}, "HSE06-D3(BJ)": {"highest_filled": -6.35, "lowest_empty": -4.41}}, "dipole_e_Å": -0.55}, {"state": "the leaving gas", "is": "a molecule of HBr", "lengths_Å": {"Br73–H82": 1.42}, "stiff_vibrations_per_cm": [2649], "bonded_neighbours_Å": {"Br73": "H82 1.42", "H82": "Br73 1.42"}, "hirshfeld_charges_e": {"Br73": -0.09, "H82": 0.09}, "homo_lumo_gap_eV": {"r²SCAN+rVV10": 6.78, "HSE06-D3(BJ)": 7.31}}]}, "structures": {"about": "Positions in Å of the reacting groups and the atoms that hold them, with the vacuum along +z. The minima and saddles are r²SCAN+rVV10's. The slab is periodic in its plane, so two bonded atoms may be printed a cell apart.", "the path's start": "Si41 4.15 6.71 13.72; Si48 1.44 4.00 13.73; Si49 3.29 4.86 14.91; Si52 4.98 3.17 14.91; Br73 2.89 5.26 17.11; F81 1.33 6.84 15.15; H82 1.54 6.62 16.05", "the saddle": "Si41 4.16 6.72 13.68; Si48 1.43 3.99 13.68; Si49 3.13 5.02 14.94; Si52 4.89 3.26 14.93; Br73 3.13 4.99 17.59; F81 1.89 6.27 15.60; H82 2.16 5.99 16.77", "the path's end": "Si41 4.14 6.74 13.69; Si48 1.42 4.01 13.69; Si49 3.21 4.94 14.88; Si52 4.91 3.24 14.93; Br73 2.56 4.73 19.79; F81 2.81 5.35 16.40; H82 2.73 4.88 18.39"}, "run_times": ["search for the step's paths with the learned potential PET-MAD and D3(BJ) (82 atoms): 421 s on 16 vCPUs (Intel Xeon).", "starts for a second search with the learned potential PET-MAD and D3(BJ) (82 atoms): 125 s on 8 vCPUs (AMD EPYC).", "searches for saddles and their ends with a learned potential, and not DFT (82 atoms): 37 s on one shared H100.", "single points on a second search's paths with the learned potential PET-MAD and D3(BJ) (82 atoms): 53 s on 4 vCPUs (Intel Xeon).", "search for the lowest product with the learned potential PET-MAD and D3(BJ) (82 atoms): 148 s on 16 vCPUs (AMD EPYC).", "first guesses at the step's saddles with the learned potential PET-MAD and D3(BJ) (82 atoms): 184 s on 16 vCPUs (AMD EPYC).", "relaxations with a learned potential, and not DFT (80 atoms): 24 s on one shared H100.", "checks of the proposed structures with the learned potential PET-MAD and D3(BJ) (82 atoms): 33 s on 8 vCPUs (AMD EPYC).", "single points of a molecule or a capped cluster in HSE06-D3(BJ), ωB97M-V, r²SCAN+rVV10, in a triple-zeta basis, in PySCF, 7 runs (2 to 16 atoms): 10 to 139 s each on 8 vCPUs (AMD EPYC).", "CCSD(T) of a molecule or a capped cluster in a triple-zeta basis, with MP2 in a quadruple-zeta one, in PySCF, 4 runs (2 to 14 atoms): 10 to 147 s each on 8 vCPUs (AMD EPYC).", "CCSD(T) of a molecule or a capped cluster in a triple-zeta basis, with MP2 in a quadruple-zeta one, in PySCF, 3 runs (16 atoms): 180 to 199 s each on 16 vCPUs (AMD EPYC)."]}